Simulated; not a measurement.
{"formula": "Na9U3Si4O20F2", "space_group": "P2/m", "property": "Bader charges", "method": {"name": "r²SCAN+U (U = 1 eV on uranium), with Bader's analysis of the density", "program": "our DFT code", "known_error": "In our tests on over 100 crystals, our DFT code's and VASP's mean charges of an element differed by 0.01 e in the median, and by about 0.3 e at most, in perchlorates, where our DFT code's match a calculation with all the electrons."}, "notes": ["Sites are numbered by element in the order of the structure's list, and are given only where an element's atoms differ by 0.05 e or more.", "A Bader charge is not an oxidation state: in a salt it's usually smaller, and in an alloy it also counts how the atoms share the space.", "Our own script averages the atoms' charges, and gives any maximum of the density on a bond between two like atoms of a non-metal or metalloid to those atoms.", "The values leave out spin–orbit coupling.", "The remaining notes are on the crystal's structure and ground state.", "The ground state's moments on uranium are the spins alone, without the orbital moments that spin–orbit coupling brings. The real moments on uranium, and their order, may be quite different, or they may vanish.", "The ground state's band edges weren't searched for again with spin–orbit coupling, so its gap with that may be too wide. The ground state's two gaps alone don't show whether spin–orbit coupling has inverted the bands.", "In our tests on UO₂, CeO₂ and CeF₃, the gap in r²SCAN+U was about 1 to 3 eV too narrow (against the measured gaps in Chen and Kaltsoyannis, J. Phys. Chem. C 126, 11426, 2022; Lukens et al., Chemical Science, 2023; and Itoh et al., Journal of Luminescence, 2009).", "With spin–orbit coupling a gap in r²SCAN+U is usually too narrow, unless the bands are inverted, so it needn't be nearer the real one than the gap without.", "r²SCAN+U can choose the wrong magnetic order, or give one to a crystal that really has none."], "caution": "The crystal's structure or ground state is in some doubt; see the notes after the results.", "values": {"mean_charges_e": {"Na": 0.89, "U": 3.0, "Si": 3.32, "O": -1.43, "F": -0.89}, "charges_of_unlike_sites_e": {"U1": 2.81, "U2": 3.1, "O1": -1.06, "O2": -1.05, "O3": -1.71, "O4": -1.19, "O5": -1.52, "O6": -1.59, "O7": -1.53}, "mean_basin_volumes_Å3": {"Na": 8.6, "U": 15.0, "Si": 2.8, "O": 17.1, "F": 17.2}}, "structure": {"cell": {"a": 5.866, "b": 7.391, "c": 11.81, "beta": 95.09}, "sites": [["Na", "1a", 0, 0, 0], ["Na", "2j", 0.5, 0.248, 0], ["Na", "2k", 0, 0.2727, 0.5], ["Na", "2l", 0.5, 0.274, 0.5], ["Na", "2n", 0.2826, 0.5, 0.721], ["U", "1b", 0, 0.5, 0], ["U", "2m", 0.2877, 0, 0.713], ["Si", "4o", 0.2022, 0.2828, 0.2366], ["O", "2m", 0.2638, 0, 0.5544], ["O", "2m", 0.3153, 0, 0.8706], ["O", "2n", 0.194, 0.5, 0.2597], ["O", "2n", 0.2612, 0.5, 0.9137], ["O", "4o", 0.0115, 0.206, 0.6984], ["O", "4o", 0.1745, 0.2517, 0.1013], ["O", "4o", 0.4481, 0.2158, 0.297], ["F", "2n", 0.2555, 0.5, 0.5334]], "relaxed_in": "r²SCAN+U (U = 1 eV on uranium)", "starting_structure": "a measured one from the Crystallography Open Database"}, "ground_state": {"method": "r²SCAN+U", "program": "our DFT code", "energy_above_hull_meV_per_atom": 0, "magnetic_order": "ferromagnetic", "kind_of_order_is_decided_in_this_method": false}, "notes_on_the_results": {"notes": ["The remaining notes are on the crystal's structure and ground state.", "The crystal's relaxation began in space group P-1 with 38 atoms in the primitive cell, and ended within 0.03 Å of the higher symmetry of space group P2/m.", "The magnetic order is undecided, since the lowest states are too close to rank with confidence."]}, "run_times": {"this_property": ["Our DFT code, r²SCAN+U single point with Bader charges (38 atoms, 96 k-points, spin-polarised): 2.4 min on 16 vCPUs (AMD EPYC)."]}}